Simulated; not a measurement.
{"property": "XPS core-level shifts at a defect", "host": "silicon", "formula": "Si", "space_group": "Fd-3m", "defect": "Bi on a site of Si next to Zn on a site of Si", "symbol": "Bi_Si–Zn_Si(-1)", "charge": -1, "series": ["Core-level shifts of Zn in silicon", "Core-level shifts of Bi in silicon", "Core-level shifts of the host's atoms around a guest on a site of Si next to Zn on a site of Si in silicon"], "method": "Every value is calculated by DFT, and not measured, in the plane-wave PAW program VASP 6.6.1. The cell has 216 sites, on a lattice from r²SCAN in our DFT code, with one mean-value k-point, a cutoff of 320 eV, a finer grid for the density than usual and the PAW files Bi_d, Si_GW and Zn. The start is the lowest state of this charge in an earlier search of many sites, shapes and spins, in r²SCAN and HSE06. Its relaxation is in the meta-GGA r²SCAN, as a closed shell. That state's bonds, charges and core levels are used to choose at most three atoms, within 5.5 Å of the defect. On that structure, r²SCAN, the screened hybrid HSE06 and the GGA PBEsol give each one's binding energy as the difference of two total energies (ΔSCF), without and with a whole core hole. Its electron leaves the cell, the valence electrons relax, and the atoms and the other core electrons are held. The hole has no spin, and there is no spin–orbit coupling. Such an energy holds a constant of the PAW file, so only its shift is given, from a reference in the same supercell. Our own code aligns each cell with the perfect one by its far atoms' core levels, and takes out the potential of a charged defect's images, as Kumagai and Oba's point charges (Phys. Rev. B 89, 195205) in the crystal's calculated static permittivity. The warm-ups start from neutral atoms' density, which in a charged cell draws a harmless warning from VASP's mixer (BRMIX).", "definitions": "A positive shift is to a higher binding energy. It's that between two peaks of one sample, with one Fermi level, in the limit of few defects. A defect that moves the Fermi level also moves all the peaks together, which isn't counted. A charged defect's own potential is counted, with no screening by free carriers or by a nearby defect of the other sign. The initial-state part is from the Kohn–Sham core level in the ground state, and the screening part is the rest, which is negative where the electrons screen the hole better than at the reference. The final state is the one that an SCF with a closed shell reached, and there are no satellites, widths or intensities. Few atoms lie beside a dilute defect, so a shift doesn't show that its peak could be seen. A small v is a vacancy.", "lab_check": "This method missed its lab check, whose mark was a mean miss of 25%. On 36 shifts of a host's atom with one or two known bonds changed, r²SCAN's mean miss was 0.63 eV, or 56% of the measured shifts' mean size (59% in HSE06 and 52% in PBEsol). Of the 34 that were measured at 0.3 eV or more, it gave 33 the right sign and 1 almost no shift, but it gave the smaller shift of Si–H in silicon the wrong sign. All are lines of O, C, Si, Ge or As, so no metal's line was checked, and none was measured at a lone defect in a bulk crystal. They are of the same bond at a surface, at an interface or in a film, where its strain, screening and charge differ. Our shift was too large in 13 of the 14 where our defect was charged (mostly O–H), and too small in 15 of the 22 where it was neutral. On 6 shifts between two forms of a guest, mostly in heavily doped or implanted samples, r²SCAN's mean miss was 2.55 eV (89%), with every sign right. Most of that miss is from two shifts in SiO₂ between forms of opposite charge, which it made about 2.5 times too large.", "known_error": "In our tests in r²SCAN, a cell about twice as large moved 35 shifts at 16 charged defects by a mean 0.02 eV (1.5% of their mean size) and at most 0.08, and 12 shifts at 6 neutral ones by a mean 0.04 eV (6%) and at most 0.15, at a deep defect in silicon. A cutoff of 600 eV with harder PAW files for the light elements moved 20 shifts by a mean 0.01 eV (0.7%). Like atoms' core levels in the perfect cells differ by up to 0.04 eV, and mostly by under 0.01, so a shift of under 0.1 eV means little. Searching 61 defects again, with three times the random moves, found a lower state at 7 of their 183 stable charges (4%).", "notes": ["With one k-point, atoms that should be alike beside a deep defect in silicon can differ in their places and shifts, and the most shifted of them is the one given. ", "Bi's PAW file holds its 5s and 5p shells frozen. It wasn't tested, but in our tests on gas molecules such files made W's and Pt's 4f shifts 31 and 4% larger than all-electron ΔSCF's in PySCF.", "In our tests on a few gas molecules, the frozen core of this PAW file for Si made Si 2p shifts about 10% larger than all-electron ΔSCF's in PySCF with bonds to F or Cl, and about 20% with bonds to O."], "lines": [{"line": "Zn 2p", "atom": "Zn1", "which": "the defect's own Zn", "neighbours_in_r²SCAN": "3 Si at 2.32 Å and 1 Bi at 2.65 Å", "against": "the line of Zn_Si(-2) in the same crystal", "shift_eV": {"r²SCAN": 0.66, "HSE06": 0.67, "PBEsol": 0.59}, "agreement_between_methods": "The three methods agree on the sign. They span 0.08 eV, or 13% of their mean size.", "parts_in_r²SCAN_eV": {"initial_state": 0.49, "screening": 0.17}, "alignment_and_images_included_in_r²SCAN_eV": 0.26, "reference_sites_in_r²SCAN": [{"neighbours": "4 Si at 2.34 Å"}]}, {"line": "Bi 4f", "atom": "Bi2", "which": "the defect's own Bi", "neighbours_in_r²SCAN": "3 Si at 2.62 Å and 1 Zn at 2.65 Å", "against": "the line of Bi_Si(+1) in the same crystal", "shift_eV": {"r²SCAN": -1.09, "HSE06": -1.09, "PBEsol": -1.0}, "agreement_between_methods": "The three methods agree on the sign. They span 0.09 eV, or 8% of their mean size.", "parts_in_r²SCAN_eV": {"initial_state": -1.09, "screening": 0.0}, "alignment_and_images_included_in_r²SCAN_eV": -0.45, "reference_sites_in_r²SCAN": [{"neighbours": "4 Si at 2.62 Å"}]}, {"line": "Si 2p", "atom": "Si3", "which": "the Si whose bonds the defect changes most, or one of several such, which is on or near a site of its own, 2.3 Å from the nearest part of the defect", "neighbours_in_r²SCAN": "1 Zn at 2.32 Å and 3 Si at 2.33 to 2.34 Å", "against": "the line of Si in the perfect crystal", "shift_eV": {"r²SCAN": -0.97, "HSE06": -1.0, "PBEsol": -0.87}, "agreement_between_methods": "The three methods agree on the sign. They span 0.13 eV, or 14% of their mean size.", "parts_in_r²SCAN_eV": {"initial_state": -0.94, "screening": -0.03}, "alignment_and_images_included_in_r²SCAN_eV": -0.19, "reference_sites_in_r²SCAN": [{"neighbours": "4 Si at 2.36 Å"}]}], "structure_in_r²SCAN": {"shape": "One Zn lies 0.50 Å from a 4-fold site of Si, with 3 Si at 2.32 Å and 1 Bi at 2.65 Å. One Bi lies on a 4-fold site of Si, with 3 Si at 2.62 Å and 1 Zn at 2.65 Å. Those two atoms are 2.65 Å apart.", "largest_force_eV_per_Å": 0.02, "triplet_above_the_closed_shell_at_this_structure_and_k_point_eV": 0.9, "nearest_and_most_shifted_atoms": {"columns": "atom, x, y and z (Å from the defect's middle), and initial-state shift (eV; Bi 4f, Si 2p and Zn 2p) from its own site in the perfect crystal, or for one of the defect's own atoms from its reference", "rows": ["Zn1 0.765 0.765 -0.765 +0.49", "Bi2 -0.765 -0.765 0.765 -1.09", "Si3 1.888 -0.923 -1.887 -0.94", "Si4 -0.923 1.888 -1.887 -0.94", "Si5 1.887 1.887 0.923 -0.94", "Si6 -2.361 0.574 2.362 -0.15", "Si7 -2.361 -2.361 -0.573 -0.15", "Si8 0.574 -2.361 2.361 -0.15", "Si9 0.445 3.225 -3.224 -0.39", "Si10 3.225 0.445 -3.224 -0.39", "Si11 3.225 3.225 -0.444 -0.39", "Si12 1.876 -0.878 3.631 -0.21", "Si13 -3.630 -0.878 -1.875 -0.21", "Si14 -0.878 1.876 3.631 -0.21", "Si15 -0.878 -3.631 -1.875 -0.21", "Si16 -3.631 1.876 0.879 -0.21", "Si17 -2.254 0.501 -3.217 -0.34", "Si18 3.218 -2.254 -0.500 -0.34"]}, "references": {"Bi_Si(+1)": "One Bi lies on a 4-fold site of Si, with 4 Si at 2.62 Å.", "Zn_Si(-2)": "One Zn lies on a 4-fold site of Si, with 4 Si at 2.34 Å."}, "primitive_cell_Å": ["0.0000 2.7221 -2.7221", "-2.7221 -2.7221 0.0000", "0.0000 2.7221 2.7221"], "supercell_matrix": [[-3, -6, -3], [-3, 0, 3], [-3, 0, -3]], "nearest_image_Å": 16.3}, "run_times": ["r²SCAN relaxation in VASP, with core levels and a triplet's single point, 3 runs (216 atoms): 841 to 1,458 s each on 16 vCPUs (AMD EPYC, Intel Xeon).", "r²SCAN relaxation of the perfect cell in VASP, with core levels (216 atoms): 389 s on 16 vCPUs (AMD EPYC).", "r²SCAN single point in VASP, and its Bader charges in critic2 (216 atoms): 1,097 s on 16 vCPUs (AMD EPYC).", "r²SCAN single points without a core hole and with each, in VASP, from a semilocal warm-up, 4 runs (216 atoms): 470 to 2,923 s each on 16 vCPUs (AMD EPYC).", "HSE06 single point without a core hole, in VASP, from a semilocal warm-up, 4 runs (216 atoms): 1,147 to 1,281 s each on 16 vCPUs (AMD EPYC).", "HSE06 single point with a core hole, in VASP, from a semilocal warm-up, 6 runs (216 atoms): 831 to 1,768 s each on 16 vCPUs (AMD EPYC, Intel Xeon).", "PBEsol single points without a core hole and with each, in VASP, from a semilocal warm-up, 4 runs (216 atoms): 338 to 856 s each on 16 vCPUs (AMD EPYC, Intel Xeon).", "PBEsol single point without a core hole, in VASP, from a semilocal warm-up (216 atoms): 176 s on 16 vCPUs (AMD EPYC)."]}